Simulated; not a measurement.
{"formula": "SrFe2As2", "space_group": "I4/mmm", "property": "relaxed structure and ground state", "method": {"name": "rev-vdW-DF2", "program": "VASP 6.6.1", "in_general": "The crystal is relaxed with density functional theory in VASP, a plane-wave PAW code, using rev-vdW-DF2, a nonlocal van der Waals functional, with spin. DFT starts from a learned potential's guess (PET-MAD or PET-OMat) where that lies near the starting structure, and from the starting structure too where the guess goes far. A few collinear magnetic orders are tried wherever a moment survives, and the relaxation keeps the starting symmetry unless such an order lowers it. All this is at 0 K, for perfectly ordered crystals, without zero-point energy, spin–orbit coupling or a Hubbard U. VASP gives the energies, forces and stresses, and our own optimiser moves the atoms and the cell, with the stress corrected for the finite cutoff.", "caveats": ["This functional's exchange is a GGA's, which makes a magnetic insulator's gap far too narrow, or closes it. In our test rev-vdW-DF2 gave NiCl₂ 1.0 eV, where HSE06 gave 4.2."]}, "notes": ["This functional's exchange is a GGA's, which makes a magnetic insulator's gap far too narrow, or closes it. In our test rev-vdW-DF2 gave NiCl₂ 1.0 eV, where HSE06 gave 4.2."], "values": {"volume_Å3_per_atom": 18.36, "density_g_per_cm3": 6.31, "formation_energy_eV_per_atom": -0.589, "band_gap_eV": 0.0, "magnetic_order": "antiferromagnetic", "net_spin_moment_μB_per_formula_unit": 0.0, "largest_atomic_spin_moment_μB": 1.62}, "structure": {"cell": {"a": 3.905, "c": 12.04}, "sites": [["Sr", "2a", 0, 0, 0], ["Fe", "4d", 0, 0.5, 0.25], ["As", "4e", 0, 0, 0.3581]], "relaxed_in": "rev-vdW-DF2", "starting_structure": "a measured one from the Crystallography Open Database", "before_relaxation": {"space_group": "I4/mmm", "cell": {"a": 3.924, "c": 12.364}, "sites": [["Sr", "2a", 0, 0, 0], ["Fe", "4d", 0, 0.5, 0.25], ["As", "4e", 0, 0, 0.36]]}}, "measured": ["Measured at 297 K: a = 3.924 Å and c = 12.364 Å (Journal of Physics: Condensed Matter 20, 452201_1, 2008; COD 9016374). The relaxed volume is 3.6% smaller. In the measured cell, the relaxed fractional coordinates put every atom within 0.03 Å of its measured place."], "notes_on_the_results": {"notes": ["Relaxed SrFe₂As₂: space group I4/mmm, 5 atoms in the primitive cell, 18.36 Å³ per atom, 6.31 g/cm³", "Neighbours: Sr has 8 As at 3.25 Å [SrAs₈ cube]. Fe has 4 As at 2.35 Å and 4 Fe at 2.76 Å [FeAs₄ tetrahedron]. As has 4 Fe at 2.35 Å and 4 Sr at 3.25 Å. The shortest Sr–Fe distance is 3.59 Å and Sr–Sr 3.91 Å.", "Formation energy: −0.589 eV per atom, from fcc Sr (space group Fm-3m), ferromagnetic bcc Fe (space group Im-3m) and grey As (space group R-3m).", "Magnetism: antiferromagnetic, with no net moment. Spins are opposed in half of the Fe–Fe pairs at 2.76 Å and in all at 3.91 Å. The moments within atomic spheres, whose radii are about 0.4 of each atom's shortest bond and so grow with it, are Fe ±1.62 μB.", "This is the lowest state found from 22 collinear starts. On one structure close to the final one, rougher runs with fewer k-points give the states these energies in meV per Fe, by the share of Fe–Fe pairs that are opposed: this order (half at 2.76 Å and all at 6.02 Å), −75; half at 2.76 Å and none at 6.02 Å, −64; all at 2.76 Å and all at 6.02 Å (1.3 μB on Fe), −15.9; all at 2.76 Å and none at 6.02 Å (1.1 μB on Fe), −9.9; parallel (0.1 μB on Fe), 0. With each relaxed and with the full k-points, this state lies 31 meV per Fe below the state without moments. The list leaves out further states, from −1.9 up.", "This order strains the crystal by up to 1.0%, which is averaged out in the structure above.", "Band gap (rev-vdW-DF2): none, as the valence and conduction bands overlap, by at least 0.20 eV. The density of states at the Fermi level, averaged over about 0.1 eV, is 0.18 per eV per atom."]}, "run_times": {"this_calculation": ["VASP, rev-vdW-DF2 single point, 30 runs: from 24 s (5 atoms, 288 k-points, light settings) to 6.8 min (10 atoms, 300 k-points, spin-polarised) on 16 vCPUs, summing to 68 min.", "VASP, rev-vdW-DF2 single point (20 atoms, 108 k-points, spin-polarised, light settings): 7.3 min on 32 vCPUs (Intel Xeon).", "The learned potential PET-OMat, finite-difference Hessian to precondition DFT's relaxation, 7 runs: from 8 s (5 atoms) to 11 s (10 atoms) on 4 vCPUs (AMD EPYC), summing to 64 s.", "VASP, rev-vdW-DF2 relaxation, 7 runs: from 1.9 min (5 atoms, 243 k-points, 4 steps) to 20 min (10 atoms, 128 k-points, spin-polarised, 6 steps) on 16 vCPUs, summing to 71 min.", "VASP, rev-vdW-DF2 single point with band energies (10 atoms, 256 k-points, bands at 541 k-points, spin-polarised): 47 min on 16 vCPUs (AMD EPYC).", "Together these used 54 vCPU-hours."]}}